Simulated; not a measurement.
{"formula": "La2MgZnS5", "space_group": "Cmc2_1", "property": "surface energy and band edges", "of": {"face": "(0 0 1)", "terminations": ["half a plane of S, with La at 0.65 Å beneath it as cut", "half a plane of S, with Zn at 1.10 Å beneath it as cut"]}, "method": {"name": "r²SCAN on a slab", "program": "dft"}, "notes": ["The cut leaves half of one plane on each side, and a face that ends in a whole plane can have very different values.", "The cut breaks 10.5 La–S (3.04 to 3.09 Å), 4.5 Zn–S (2.30 to 2.48 Å) and 3.0 Mg–S (2.67 Å) bonds per nm², for the two new faces together.", "The slab's two sides differ, so its energy and stress are their means, and any pair of numbers is in the order of the terminations.", "The slab is bare and stoichiometric. A learned potential (PET-OMat) chose its cut.", "The remaining notes are on the crystal's structure and ground state.", "The gap in r²SCAN is typically 20 to 30% too narrow, by our tests."], "caution": "Some of these results are doubtful; see the notes after them.", "structure": {"cell": {"a": 3.962, "b": 16.786, "c": 11.634}, "sites": [["La", "4a", 0, 0.1153, 0], ["La", "4a", 0, 0.1325, 0.3841], ["Mg", "4a", 0, 0.2045, 0.6759], ["Zn", "4a", 0, 0.4448, 0.2333], ["S", "4a", 0, 0.0493, 0.6332], ["S", "4a", 0, 0.2888, 0.0263], ["S", "4a", 0, 0.3123, 0.3279], ["S", "4a", 0, 0.3547, 0.687], ["S", "4a", 0, 0.4968, 0.9119]], "relaxed_in": "r²SCAN", "starting_structure": "a calculated one from the Alexandria database", "slab": {"atoms": 72, "thickness_A": 23.3, "surface_cell": {"a": 3.96, "b": 16.79, "gamma": 90.0}}}, "values": {"mean_surface_energy_J_per_m2": null, "ionisation_energy_eV": null, "electron_affinity_eV": null}, "ground_state": {"method": "r²SCAN", "program": "dft", "energy_above_hull_meV_per_atom": 15, "magnetic_order": "none"}, "notes_on_the_results": {"notes": ["As cut, the slab has an electric field inside, from a polar cut or from charge that passes between its sides, and it wasn't relaxed. Another termination of this face needn't have one. Such a field tilts a slab's levels, and makes its energy depend on its thickness. So its figures are unreliable, and none is given as a value."], "on_the_method": {"known_error": "None applies, since it gives no value."}}, "run_times": {"this_property": ["The learned potential PET-OMat, first guess at the structure, which DFT may not use (18 atoms): 9 s on 4 vCPUs (Intel Xeon).", "The learned potential PET-OMat, screening and relaxations of candidate slabs, 4 runs (at most 128 atoms): from 46 s (1 face) to 6.8 min (14 faces) on 16 vCPUs, summing to 11 min.", "r²SCAN relaxation in a fixed cell, 6 runs (cell with vacuum): from 21 s (36 atoms, 10 k-points, 4 steps) to 1.9 min (162 atoms, 2 k-points, 8 steps) on 16 vCPUs, summing to 4.8 min.", "r²SCAN single point, 7 runs: from 14 s (18 atoms, 36 k-points) to 36 s (18 atoms, 48 k-points) on 4 vCPUs, summing to 2.9 min.", "r²SCAN single point, 20 runs: from 10 s (36 atoms, 3×3×3 k-mesh) to 8.0 min (72 atoms, 49 k-points, cell with vacuum) on 16 vCPUs, summing to 35 min.", "r²SCAN single point with band energies, 3 runs (cell with vacuum): from 73 s (54 atoms, 12 k-points, bands at 21 k-points) to 7.5 min (162 atoms, 4 k-points, bands at 12 k-points) on 16 vCPUs, summing to 11 min.", "r²SCAN single point with band energies, 2 runs (18 atoms, bands at 1 k-point): 8 s (20 k-points) and 9 s (24 k-points) on 4 vCPUs (AMD EPYC).", "HSE06 single point with band energies (18 atoms, 24 k-points, bands at 1 k-point): 24 s on 16 vCPUs (AMD EPYC).", "HSE06 single point, 3 runs (cell with vacuum): from 77 s (36 atoms, 8 k-points) to 3.3 min (108 atoms, 2 k-points) on 16 vCPUs, summing to 7.3 min.", "Together these used 19 vCPU-hours.", "These runs were for 7 cuts of its faces together."]}}